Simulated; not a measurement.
{"formula": "HoErCF2", "space_group": "P3m1", "property": "refractive index and optical absorption", "method": {"name": "r²SCAN by independent particles, moved to HSE06's gap, without excitons, local fields, phonons or spin–orbit coupling", "program": "our DFT code", "known_error": "We have no test with 4f electrons held in the core, and in our tests on 54 other crystals with direct gaps over 1.2 eV, it missed the refractive index measured below the gap by 3% on average."}, "notes": ["The 4f electrons of Ho and Er are held in the core, so every transition from or to them is missing, and the real crystal can absorb light below these onsets.", "The onsets share the error of HSE06's gap. In our tests on six semiconductors with 4f electrons in the core, HSE06's gap was narrower than the measured one, mostly an edge of absorption, by 0.35 eV on average and by up to 0.6.", "The remaining notes are on the crystal's structure and ground state.", "Ho and Er are calculated as trivalent, with their 4f electrons held in the core, so those moments and levels are left out. Their PAW files are pslibrary's, regenerated with an added f projector that was set by agreement with VASP.", "The gap in r²SCAN is typically 20 to 30% too narrow, by our tests."], "values": {"refractive_index_at_long_wavelengths": 2.46, "electronic_permittivity": 6.07, "refractive_index_at_589_nm": 3.03, "refractive_index_at_589_nm_by_polarisation": {"across c": 3.26, "along c": 2.48}, "birefringence_at_long_wavelengths": 0.251, "birefringence_at_589_nm": 0.781, "abbe_number": null, "onset_of_direct_absorption_at_1_per_μm_eV": 2.16, "onset_above_band_gap_eV": 0.21, "onset_of_direct_absorption_at_10_per_μm_eV": 2.29, "direct_absorption_at_589_nm_per_μm": 0, "efficiency_of_an_ideal_solar_cell_0.5_μm_thick_by_direct_absorption_percent": 17.1}, "structure": {"cell": {"a": 3.622, "c": 6.234}, "sites": [["Ho", "1a", 0, 0, 0], ["Er", "1b", "1/3", "2/3", 0.4282], ["C", "1c", "2/3", "1/3", 0.2144], ["F", "1a", 0, 0, 0.5988], ["F", "1b", "1/3", "2/3", 0.8242]], "relaxed_in": "r²SCAN", "starting_structure": "a calculated one from the Open Quantum Materials Database"}, "ground_state": {"method": "r²SCAN", "program": "our DFT code", "energy_above_hull_meV_per_atom": 0, "magnetic_order_without_4f_moments": "none"}, "notes_on_the_results": {"notes": ["Every transition is moved up by 0.55 eV, which makes the least direct gap 2.16 eV, as in HSE06. The band gap in HSE06 is 1.95 eV, and without phonons nothing is absorbed between the two.", "The transition across r²SCAN's least direct gap, at M, is allowed: its Kane energy 2|p|²/m is 1.31 eV, as a mean over polarisations (2.0 across c and 0.00 along c).", "Some polarisation reaches 1 per μm at 2.16 eV, and at 2.43 eV all of them do, a spread of 0.26 eV. By axis, it is first reached at 2.16 eV across c and 2.43 eV along c.", "Up to 9 eV, the mean ε₂, smoothed by 0.1 eV, has peaks of 5.2 at 2.8 eV, 5.8 at 4.1 eV, 4.0 at 5.4 eV and 7.1 at 8.2 eV.", "The mean index rises by 0.2307 from 656 to 486 nm, for an Abbe number of 8.8, which doesn't count, since the crystal absorbs at or near those wavelengths.", "Sunlight (AM1.5G) offers 15.6 mA/cm² above the band gap of 1.95 eV, of which a film 500 nm thick on a mirror, with no reflection at its front, absorbs 11.3 by direct transitions. With only the radiative loss of a perfect absorber with that gap, a film's efficiency would be 17.1%."]}, "run_times": {"this_property": ["Our DFT code, HSE06 single point with band energies (5 atoms, 243 k-points, bands at 4 k-points): 80 s on 16 vCPUs (Intel Xeon).", "Our DFT code, r²SCAN single point with independent-particle optics (5 atoms, 288 k-points, 46 bands, k·p interpolation between the k-points): 16 s on 4 vCPUs (Intel Xeon).", "Our DFT code, r²SCAN single point with independent-particle optics (5 atoms, 288 k-points, 1 k-point for the optics, 18 empty bands): 7 s on 4 vCPUs (Intel Xeon).", "Together these used 23 vCPU-minutes."]}}